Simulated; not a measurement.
{"formula": "MgHgF6", "space_group": "R-3", "property": "effective masses", "method": {"name": "r²SCAN without spin–orbit coupling or phonons, as the bare bands' conductivity masses, averaged over each edge's carriers at 300 K", "program": "The DFT code and BoltzTraP2 26.3.1"}, "notes": ["A carrier's mass is the harmonic mean over directions.", "The distance to the next band is the least at one k-point, among the states within 0.1 eV of the edge.", "A density-of-states mass is that of one band with both spins which would hold as many carriers.", "Spin–orbit coupling on its heavy atoms can change the masses markedly.", "The moments are held in their order, which a real crystal may have lost at 300 K. Another order, even of nearly the same energy, can halve or double a heavy mass.", "Coordinates of k are in the reciprocal axes of the conventional cell.", "The remaining notes are on the crystal's structure and ground state.", "The gap of a halide in r²SCAN is typically 25 to 35% too narrow, by our tests.", "r²SCAN can choose the wrong magnetic order, or give one to a crystal that really has none."], "caution": "Some of these results are doubtful; see the notes after them.", "values": {"electron_mass_mₑ": 8.9, "electron_masses_by_direction_mₑ": {"in the ab plane": 9.0, "along c": 8.5}, "electron_density_of_states_mass_mₑ": 13, "effective_density_of_conduction_states_at_300_K_per_cm3": 1.2e+21, "conduction_bottom_at": "near k = (0.21, 0.16, 0.97)", "distance_to_the_next_conduction_band_of_its_spin_eV": 0.01, "distance_to_the_conduction_bottom_of_the_other_spin_eV": 4.46, "hole_mass_mₑ": 16, "hole_masses_by_direction_mₑ": {"in the ab plane": 21, "along c": 10}, "hole_density_of_states_mass_mₑ": 14, "effective_density_of_valence_states_at_300_K_per_cm3": 1.4e+21, "valence_top_at": "zone-boundary point k = (0.5, 0, 0.5)", "distance_to_the_next_valence_band_of_its_spin_eV": 0.0, "distance_to_the_valence_top_of_the_other_spin_eV": 0.39}, "structure": {"cell": {"a": 5.056, "c": 14.135}, "sites": [["Mg", "3a", 0, 0, 0], ["Hg", "3b", 0, 0, 0.5], ["F", "18f", 0.0078, 0.3496, 0.7474]], "relaxed_in": "r²SCAN", "starting_structure": "a calculated one from the Alexandria database"}, "ground_state": {"method": "r²SCAN", "program": "dft", "energy_above_hull_meV_per_atom": 103, "magnetic_order": "ferromagnetic"}, "notes_on_the_results": {"notes": ["The gap of these bands, 1.11 eV, is well under HSE06's, 2.43, so their edges may be other states than the real ones, or have other shapes."], "on_the_method": {"known_error": "We have no test on magnets or on bands as narrow as its electrons' and holes', whose masses depend strongly on the functional, and whose real carriers often hop as small polarons."}}, "run_times": {"this_property": ["r²SCAN single point with band energies, 5 runs (8 atoms, 8×8×8 k-mesh, spin-polarised): from 10 s (bands at 78 k-points) to 39 s (bands at 320 k-points) on 16 vCPUs (Intel Xeon), summing to 1.8 min.", "r²SCAN single point with band energies (8 atoms, 8×8×8 k-mesh, bands at 1 k-point, spin-polarised): 16 s on 4 vCPUs (Intel Xeon).", "BoltzTraP2, band interpolation and Boltzmann transport (8 atoms, 5 bands, 341 irreducible k-points): 11 s on 4 vCPUs (AMD EPYC).", "Together these used 30 vCPU-minutes."]}}